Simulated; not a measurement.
{"formula": "Sr2Pd3O8", "space_group": "R-3m", "property": "phonon spectrum", "method": {"name": "harmonic phonons by finite displacements in r²SCAN", "program": "The DFT code for the forces and phonopy 4.13 for the interpolation, with our own scripts for the force constants and sums", "known_error": "In our tests of r²SCAN on insulators without moments, the highest optical frequency at Γ, without any longitudinal shift, was typically 1.3% from the measured one (91 crystals) and the entropy at 298 K 1.2% (62), with nine in ten within about 6 and 4%, but one soft polar mode was 30% too low."}, "notes": ["The force constants are from frozen waves at 4 distinct wavevectors, on a superlattice that is at least 12 Å across.", "The LO–TO splitting is from Born charges and ε∞ found by perturbation theory with r²SCAN.", "The optical frequencies at Γ are without the shift of the longitudinal modes.", "The sums over the modes are given whether or not the crystal survives to each temperature, and leave out anharmonicity and thermal expansion.", "An instability between the calculated wavevectors could be missed, as could a weak one to a uniform strain.", "The Debye temperature is that of a Debye spectrum with the same mean frequency, and can lie far from the usual one, which rests on the sound waves.", "The dispersion's lines are in the reciprocal axes of the conventional cell, and run from Γ up to the wave that doubles the primitive cell. A point with * is interpolated, which is least sure for the lowest branches, and can make a real mode imaginary. At ζ = 0 the longitudinal modes have their shift for that direction.", "Wavevectors q are in the reciprocal axes of the conventional cell."], "caution": "The crystal's structure or ground state is in some doubt; see the notes after the results.", "structure": {"cell": {"a": 6.221, "c": 16.266}, "sites": [["Sr", "6c", 0, 0, 0.3543], ["Pd", "9d", 0.5, 0, 0.5], ["O", "6c", 0, 0, 0.1065], ["O", "18h", 0.1481, 0.8519, 0.2323]], "relaxed_in": "r²SCAN", "starting_structure": "a calculated one, made by putting other elements into a structure from the Materials Project or the Crystallography Open Database and relaxing it with the learned potential PET-OMat"}, "values": {"has_imaginary_modes": false, "highest_frequency_cm-1": 660, "optical_frequencies_at_gamma_cm-1": [144, 150, 150, 162, 172, 172, 189, 202, 202, 270, 270, 291, 291, 339, 375, 375, 392, 430, 431, 457, 457, 461, 461, 468, 480, 480, 500, 513, 513, 549, 560, 560, 592, 592, 602, 609], "highest_longitudinal_frequency_at_gamma_cm-1": 658, "frequencies_at_zone_boundary_cm-1": {"q = (0, 1/2, 1)": [58, 85, 100, 135, 136, 141, 153, 168, 176, 186, 208, 214, 226, 231, 291, 313, 324, 340, 374, 400, 413, 427, 456, 467, 468, 483, 497, 507, 510, 516, 529, 539, 551, 562, 574, 587, 591, 601, 624], "q = (0, 0, 3/2)": [68, 68, 105, 105, 125, 136, 155, 155, 161, 187, 209, 209, 274, 274, 293, 293, 335, 379, 379, 414, 429, 429, 455, 455, 458, 458, 465, 473, 473, 500, 518, 518, 555, 555, 557, 600, 600, 613, 660], "q = (1/2, 0, 1/2)": [89, 94, 99, 104, 134, 144, 158, 165, 171, 202, 206, 209, 224, 232, 296, 316, 323, 334, 376, 402, 412, 430, 456, 475, 476, 483, 496, 505, 512, 512, 527, 540, 559, 567, 568, 571, 594, 596, 614]}, "dispersion_cm-1": {"(ζ, 0, 0)": {"ζ = 0": [0, 0, 0, 144, 150, 154, 162, 172, 172, 189, 202, 202, 270, 270, 291, 295, 339, 375, 375, 392, 430, 431, 457, 457, 461, 462, 468, 480, 499, 513, 513, 549, 560, 560, 564, 592, 602, 609, 626], "ζ = 3/4*": [71, 77, 109, 116, 128, 138, 150, 159, 177, 180, 194, 208, 268, 268, 291, 292, 321, 364, 378, 402, 421, 438, 443, 451, 471, 477, 484, 487, 506, 523, 524, 529, 542, 557, 567, 589, 601, 607, 632], "ζ = 3/2": [58, 85, 100, 135, 136, 141, 153, 168, 176, 186, 208, 214, 226, 231, 291, 313, 324, 340, 374, 400, 413, 427, 456, 467, 468, 483, 497, 507, 510, 516, 529, 539, 551, 562, 574, 587, 591, 601, 624]}, "(ζ, ζ, 0)": {"ζ = 0": [0, 0, 0, 144, 150, 154, 162, 172, 172, 189, 202, 202, 270, 270, 291, 295, 339, 375, 375, 392, 430, 431, 457, 457, 461, 462, 468, 480, 499, 513, 513, 549, 560, 560, 564, 592, 602, 609, 626], "ζ = 1/3*": [83, 95, 96, 127, 136, 145, 157, 175, 175, 181, 193, 194, 225, 276, 279, 304, 326, 327, 373, 404, 406, 429, 470, 470, 487, 491, 499, 500, 504, 506, 539, 540, 556, 567, 572, 577, 588, 593, 614], "ζ = 1/2": [58, 85, 100, 135, 136, 141, 153, 168, 176, 186, 208, 214, 226, 231, 291, 313, 324, 340, 374, 400, 413, 427, 456, 467, 468, 483, 497, 507, 510, 516, 529, 539, 551, 562, 574, 587, 591, 601, 624]}, "(0, 0, ζ)": {"ζ = 0": [0, 0, 0, 144, 150, 150, 162, 172, 172, 202, 202, 236, 270, 270, 291, 291, 341, 375, 375, 392, 430, 442, 457, 457, 461, 461, 468, 480, 480, 499, 513, 513, 549, 560, 560, 592, 592, 609, 658], "ζ = 3/4*": [34, 34, 79, 132, 132, 138, 162, 163, 163, 206, 206, 218, 272, 272, 293, 293, 337, 377, 377, 404, 426, 439, 458, 458, 458, 458, 467, 476, 476, 500, 516, 516, 553, 557, 557, 597, 597, 611, 659], "ζ = 3/2": [68, 68, 105, 105, 125, 136, 155, 155, 161, 187, 209, 209, 274, 274, 293, 293, 335, 379, 379, 414, 429, 429, 455, 455, 458, 458, 465, 473, 473, 500, 518, 518, 555, 555, 557, 600, 600, 613, 660]}}, "density_of_states": {"bin_width_cm-1": 40, "percent_of_modes": [0, 3, 5, 10, 9, 5, 4, 7, 3, 4, 7, 9, 11, 9, 10, 4, 0]}, "mean_frequency_cm-1": 363, "mean_frequency_by_element_cm-1": {"Sr": 156, "Pd": 259, "O": 453}, "debye_temperature_of_the_mean_frequency_K": 696, "widest_gap_cm-1": 13, "branch_groups": [{"branches": 19, "range_cm-1": [0, 379], "kinetic_energy_percent": {"Pd": 37, "O": 32, "Sr": 31}}, {"branches": 20, "range_cm-1": [392, 660], "kinetic_energy_percent": {"O": 90}}], "zero_point_energy_meV_per_atom": 67.5, "vibrational_free_energy_meV_per_atom": {"50 K": 67, "100 K": 66, "200 K": 58, "298 K": 42, "600 K": -41, "1000 K": -207}, "vibrational_entropy_J_per_K_mol_atoms": {"50 K": 1.2, "100 K": 4.3, "200 K": 11.7, "298 K": 18.5, "600 K": 33.4, "1000 K": 45.6}, "isochoric_heat_capacity_J_per_K_mol_atoms": {"50 K": 2.6, "100 K": 7.0, "200 K": 14.6, "298 K": 18.9, "600 K": 23.1, "1000 K": 24.3}, "isochoric_specific_heat_at_298_K_J_per_g_K": 0.395, "mean_on_site_force_constant_N_per_m": {"Sr": 149, "Pd": 558, "O": 209}, "rms_displacement_along_one_axis_at_298_K_Å": {"Sr": 0.082, "Pd": 0.067, "O": 0.084}, "rms_displacement_along_one_axis_at_0_K_Å": {"Sr": 0.038, "Pd": 0.03, "O": 0.053}, "rms_displacement_by_axis_at_298_K_Å": {"Sr": {"c": 0.085, "perpendicular to c": 0.08}, "Pd": {"c": 0.077, "perpendicular to c": 0.061}, "O": {"c": 0.091, "perpendicular to c": 0.081}}}, "ground_state": {"method": "r²SCAN", "program": "dft", "energy_above_hull_meV_per_atom": 20, "magnetic_order": "none"}, "notes_on_the_results": {"notes": ["The zone's boundary is listed only where a wave doubles the cell. The softest mode there has 39% of its kinetic energy on Sr, 39% on Pd and 22% on O, and moves the atoms mostly perpendicular to c.", "The remaining notes are on the crystal's structure and ground state.", "The crystal lies 20 meV per atom above another structure of this formula, one from Alexandria in space group C2/m.", "In our tests on compounds of Rh, Ir, Pd, Pt or Au with oxygen or a halogen, so narrow a gap in r²SCAN was typically 45 to 65% narrower than HSE06's, which may itself be too wide."]}, "run_times": {"this_property": ["r²SCAN single point (13 atoms, 400 k-points): 18 s on 4 vCPUs (AMD EPYC).", "r²SCAN single point, 42 runs: from 20 s (13 atoms, 400 k-points) to 74 s (26 atoms, 200 k-points) on 16 vCPUs (AMD EPYC), summing to 30 min.", "r²SCAN DFPT permittivity and Born charges with their ground state (13 atoms, 5×5×5 k-mesh, further k-points of its own for the field's response): 19 s on 16 vCPUs (AMD EPYC).", "phonopy, phonon spectrum and thermal properties from given force constants (13 atoms): 4 s on 4 vCPUs (AMD EPYC).", "phonopy, phonon density of states from given force constants (13 atoms): 3 s on 4 vCPUs (AMD EPYC).", "phonopy, phonon dispersion from given force constants (13 atoms): 2 s on 4 vCPUs (AMD EPYC).", "Together these used 8.1 vCPU-hours."]}}